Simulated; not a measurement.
{"material": "amorphous SiO₂/largely crystalline HfO₂ with an oxide layer of 75% V and 25% W", "family": "dipole layers between amorphous silica and largely crystalline hafnia", "design": {"dopant": "W", "codopant": "V", "share": 75}, "added_cations_1e14_per_cm2": {"V": 5.44, "W": 1.81}, "method": "Learned potentials made this structure. NEP89 quenched the two films, and PET-MAD relaxed them, and then, with every mass set to 25 u, melted the middle of the stack at 5000 K, held it at 3200 K for 4.5 ps, cooled it to 1400 K in 9 ps and then to 100 K, and relaxed it. r²SCAN at 500 eV (PAW, Γ point, dipole correction) then relaxed it for up to 12 steps, towards 0.12 eV/Å. Atoms tagged 0 stayed where the potentials put them, and those tagged 2 moved as one body. The undoped stacks' and crystalline oxides' values were calculated beforehand in the DFT code, with the same PAW files. A threshold shift is the vacuum step of a blank, which is the same stack with a layer of HfO₂, less this stack's.", "check_against_measurements": "This method missed its check: for six elements, differences between mean shifts were 0.32 V off, where 0.25 was allowed and predicting no change gives 0.44. That supports a large change's direction, and not its size. The other quantities are unchecked. No measured shift was compared for V. No measured shift was compared for W.", "limits": "There is no silicon channel, gate metal or fixed charge, and the layer was put at the interface by hand. The potentials have no explicit long-range electrostatics. PET-MAD's energies favour large dipoles more than r²SCAN's do, so it probably exaggerates differences between layers. The slab's free faces can set its gap. The melt's height is fixed by an assumed volume for each oxide, which the added thickness mostly repeats.", "note": "This is one small glass. Its step scatters from glass to glass by 0.6 to 1.2 V, depending on the layer, so only the mean of many is a prediction. A state's shares are as the DFT code divides it among the atoms, and another division would give other shares.", "zero_of_the_shifts": "The blank only adds HfO₂ to HfO₂, which should shift nothing, yet its vacuum step lies 0.26 ± 0.05 V from that of the stack with no layer, for an unknown cause. So the zero of these shifts is unsure by about that much, and those from the blank were mostly more negative than the measured ones. This layer's mean shift is negative from the blank and positive from the stack with no layer, so the calculation doesn't show which way it moves a threshold.", "threshold_shift_of_all_cells_V": {"mean": -0.19, "standard_error": 0.072, "cells": 119, "mean_from_the_stack_with_no_layer": 0.081}, "r2SCAN": {"vacuum_step_hafnia_less_silica_eV": -0.765, "slab_gap_eV": 1.617, "highest_filled_state_shares": {"O": 0.94, "Si": 0.0, "Hf": 0.06, "V": 0.0, "W": 0.0}, "lowest_empty_state_shares": {"O": 0.27, "Si": 0.0, "Hf": 0.02, "V": 0.71, "W": 0.01}, "threshold_shift_V": -0.501, "largest_force_left_eV_per_angstrom": 0.079, "dopants": {"V": {"effective_coordination_number": 3.92, "oxygen_bond_angstrom": 1.725, "share_of_its_oxygens_on_Si": 0.18, "share_of_its_oxygens_on_Hf": 0.5}, "W": {"effective_coordination_number": 5.6, "oxygen_bond_angstrom": 1.898, "share_of_its_oxygens_on_Si": 0.08, "share_of_its_oxygens_on_Hf": 0.75}}, "Si_O_Si_bridges": 45, "oxygens_on_one_Si": 6, "O_O_bonds": 0}, "structure_from_the_learned_potentials": {"cell_angstrom": [10.5, 10.5, 30.0], "elements": "O O Si O O O O O O Si Si O Si Si Si O O O Si O O O Si O O O Si Si O O Si O O O Si O Si O O Si O O O O O Si O Si O Si Si O O Si Si Si O O O O O Si O O O O Si Si O O O O Hf O O Hf Hf O O Hf O O O Hf O O O O O O O O O Hf O O O Hf Hf O O Hf O Hf O O Hf O Hf O Hf O O O Hf O Hf Hf O O O O O Hf Hf O Hf Hf Hf Hf O O O O O O Hf O O O O Hf O O V O O O O O O O O V V O W W O O O V O O O O O V O O O O V", "tags": "01111011100000101111101111100001011011100010001001100011011011101101010121122121111122211211222211222111122221212111122222112112111111221122222211111111111111111111111111111", "positions_angstrom": [[4.499, 5.243, 7.976], [1.905, 2.973, 9.805], [4.773, 3.968, 11.74], [3.723, 3.812, 15.193], [2.633, 9.016, 11.847], [5.368, 9.921, 7.806], [9.505, 2.86, 17.013], [8.773, 0.162, 9.937], [7.728, 5.921, 11.068], [0.792, 3.009, 8.626], [7.914, 2.068, 6.352], [8.447, 5.785, 8.485], [2.76, 0.124, 5.612], [0.438, 2.083, 5.841], [7.77, 6.677, 9.647], [2.792, 8.955, 5.198], [9.748, 2.648, 14.378], [0.869, 10.376, 13.412], [7.466, 5.175, 12.477], [8.714, 8.014, 9.68], [0.144, 9.433, 11.116], [0.823, 3.657, 5.457], [3.797, 8.554, 10.785], [5.78, 0.805, 9.793], [7.997, 8.902, 11.894], [7.539, 2.382, 10.568], [1.967, 2.79, 11.432], [3.788, 9.513, 7.999], [1.086, 4.467, 7.907], [6.609, 2.054, 5.347], [2.963, 7.455, 6.029], [3.772, 7.03, 10.17], [4.731, 3.863, 5.722], [5.2, 2.43, 11.75], [4.819, 6.011, 9.401], [4.02, 1.155, 5.193], [9.776, 2.964, 12.813], [7.794, 6.196, 13.707], [5.277, 8.749, 11.431], [8.201, 5.135, 7.028], [9.337, 1.757, 5.599], [6.716, 5.608, 6.459], [9.54, 1.616, 11.919], [8.079, 3.522, 7.056], [2.84, 0.066, 7.231], [6.01, 0.874, 8.221], [6.2, 6.877, 9.24], [5.057, 2.26, 5.879], [9.622, 5.495, 6.258], [9.001, 1.712, 10.383], [6.305, 1.495, 11.137], [3.342, 8.028, 7.506], [1.396, 0.926, 5.151], [5.08, 5.308, 6.446], [1.423, 10.121, 11.888], [10.283, 2.158, 15.815], [7.493, 1.018, 7.542], [1.981, 1.131, 11.554], [3.182, 3.727, 12.022], [1.676, 6.366, 6.046], [4.948, 4.706, 10.33], [6.484, 9.288, 12.379], [9.888, 2.678, 9.44], [4.261, 6.503, 5.648], [3.485, 9.574, 9.573], [3.115, 0.008, 19.042], [0.707, 5.04, 6.395], [9.069, 9.24, 10.691], [0.707, 1.94, 7.423], [8.557, 3.985, 12.56], [5.08, 1.998, 7.492], [6.546, 0.404, 12.3], [9.078, 4.71, 23.31], [3.149, 0.493, 16.151], [5.208, 10.326, 17.836], [3.826, 2.124, 24.415], [7.326, 2.124, 24.417], [5.741, 2.325, 20.901], [5.575, 6.073, 24.79], [0.612, 7.429, 16.925], [2.185, 10.095, 21.188], [9.501, 8.546, 17.358], [8.949, 2.267, 20.432], [9.047, 8.98, 19.195], [0.322, 8.847, 23.034], [9.079, 3.268, 24.839], [3.826, 8.846, 23.031], [5.697, 7.425, 20.914], [7.434, 4.892, 19.328], [3.83, 6.124, 22.832], [2.032, 7.563, 21.079], [9.114, 7.553, 20.693], [7.32, 8.845, 23.032], [9.071, 9.959, 23.317], [7.324, 6.126, 22.832], [9.072, 0.824, 24.789], [2.056, 4.983, 21.152], [0.272, 6.231, 20.722], [5.574, 9.962, 23.32], [7.331, 3.596, 23.023], [2.075, 3.266, 24.833], [0.226, 1.142, 20.681], [5.549, 10.339, 21.15], [5.563, 3.8, 19.483], [9.136, 5.047, 21.234], [0.326, 6.127, 22.83], [5.579, 4.712, 23.308], [5.575, 0.828, 24.796], [0.323, 7.369, 24.42], [0.362, 10.027, 19.435], [3.825, 7.37, 24.42], [3.627, 8.028, 19.281], [9.07, 8.514, 24.844], [3.882, 5.216, 19.096], [9.278, 3.598, 18.845], [0.673, 7.546, 19.08], [7.392, 6.378, 20.768], [0.324, 2.123, 24.414], [2.074, 6.07, 24.786], [3.828, 3.594, 23.022], [2.074, 0.824, 24.787], [0.322, 0.876, 22.83], [9.178, 8.823, 14.321], [7.276, 0.996, 20.714], [7.321, 7.37, 24.421], [10.088, 0.521, 15.878], [2.089, 3.63, 19.626], [2.074, 9.958, 23.315], [3.86, 5.32, 16.83], [3.979, 6.535, 20.73], [1.405, 2.31, 15.755], [7.437, 7.413, 18.827], [2.045, 2.148, 21.052], [10.274, 6.817, 12.737], [3.832, 0.876, 22.832], [2.074, 8.513, 24.842], [3.916, 1.076, 20.735], [3.871, 2.626, 19.399], [7.322, 0.876, 22.833], [0.326, 3.596, 23.02], [5.571, 8.517, 24.849], [2.078, 4.71, 23.308], [9.075, 6.072, 24.788], [5.577, 3.27, 24.835], [9.359, 7.013, 14.011], [4.882, 2.174, 16.926], [5.837, 5.114, 17.437], [5.524, 4.95, 21.149], [4.388, 8.611, 16.206], [2.04, 8.966, 17.631], [4.719, 6.324, 15.113], [10.202, 6.417, 15.368], [2.32, 6.392, 16.849], [7.313, 6.125, 17.665], [6.568, 0.956, 17.639], [7.606, 10.453, 18.889], [2.046, 8.873, 19.682], [3.234, 2.482, 16.255], [0.529, 2.417, 19.096], [6.865, 7.312, 16.26], [6.978, 2.432, 18.597], [3.592, 9.829, 17.301], [7.266, 0.828, 16.236], [6.122, 8.689, 13.855], [2.663, 3.681, 17.5], [1.13, 8.684, 15.372], [0.72, 3.444, 12.255], [5.559, 7.75, 15.269], [8.759, 5.457, 17.328], [8.992, 10.279, 21.163], [5.897, 4.724, 12.677], [0.329, 4.902, 19.155], [0.031, 9.765, 14.776]]}, "structure_after_r2SCAN": {"cell_angstrom": [10.5, 10.5, 30.0], "elements": "O O Si O O O O O O Si Si O Si Si Si O O O Si O O O Si O O O Si Si O O Si O O O Si O Si O O Si O O O O O Si O Si O Si Si O O Si Si Si O O O O O Si O O O O Si Si O O O O Hf O O Hf Hf O O Hf O O O Hf O O O O O O O O O Hf O O O Hf Hf O O Hf O Hf O O Hf O Hf O Hf O O O Hf O Hf Hf O O O O O Hf Hf O Hf Hf Hf Hf O O O O O O Hf O O O O Hf O O V O O O O O O O O V V O W W O O O V O O O O O V O O O O V", "tags": "01111011100000101111101111100001011011100010001001100011011011101101010121122121111122211211222211222111122221212111122222112112111111221122222211111111111111111111111111111", "positions_angstrom": [[4.499, 5.243, 7.976], [1.963, 2.945, 9.75], [4.89, 3.975, 11.755], [4.148, 3.791, 15.212], [2.731, 9.01, 11.858], [5.368, 9.921, 7.806], [10.013, 2.902, 17.032], [8.845, 0.164, 9.968], [7.853, 5.922, 11.105], [0.792, 3.009, 8.626], [7.914, 2.068, 6.352], [8.447, 5.785, 8.485], [2.76, 0.124, 5.612], [0.438, 2.083, 5.841], [7.83, 6.671, 9.676], [2.792, 8.955, 5.198], [10.11, 2.697, 14.388], [0.989, 10.353, 13.397], [7.604, 5.184, 12.527], [8.78, 8.009, 9.689], [0.245, 9.431, 11.095], [0.823, 3.657, 5.457], [3.888, 8.534, 10.796], [5.811, 0.845, 9.8], [8.115, 8.897, 11.913], [7.608, 2.373, 10.617], [2.067, 2.796, 11.374], [3.788, 9.513, 7.999], [1.086, 4.467, 7.907], [6.609, 2.054, 5.347], [2.963, 7.455, 6.029], [3.842, 7.008, 10.184], [4.731, 3.863, 5.722], [5.309, 2.436, 11.832], [4.879, 5.988, 9.406], [4.02, 1.155, 5.193], [9.932, 2.98, 12.827], [7.982, 6.185, 13.764], [5.371, 8.717, 11.452], [8.201, 5.135, 7.028], [9.337, 1.757, 5.599], [6.716, 5.608, 6.459], [9.638, 1.623, 11.96], [8.079, 3.522, 7.056], [2.84, 0.066, 7.231], [6.01, 0.874, 8.221], [6.256, 6.866, 9.277], [5.057, 2.26, 5.879], [9.622, 5.495, 6.258], [9.067, 1.709, 10.436], [6.368, 1.486, 11.159], [3.342, 8.028, 7.506], [1.396, 0.926, 5.151], [5.08, 5.308, 6.446], [1.526, 10.12, 11.868], [10.708, 2.18, 15.798], [7.493, 1.018, 7.542], [2.071, 1.135, 11.531], [3.285, 3.725, 11.969], [1.676, 6.366, 6.046], [5.067, 4.682, 10.326], [6.596, 9.259, 12.385], [9.92, 2.682, 9.469], [4.261, 6.503, 5.648], [3.541, 9.55, 9.585], [3.545, 0.034, 19.083], [0.707, 5.04, 6.395], [9.163, 9.234, 10.693], [0.707, 1.94, 7.423], [8.675, 3.973, 12.637], [5.08, 1.998, 7.492], [6.611, 0.372, 12.296], [9.543, 4.744, 23.368], [3.642, 0.478, 16.201], [5.662, 10.392, 17.938], [4.292, 2.157, 24.474], [7.792, 2.158, 24.476], [6.238, 2.347, 20.901], [6.041, 6.106, 24.849], [1.043, 7.458, 16.945], [2.643, 10.122, 21.232], [9.967, 8.593, 17.41], [9.394, 2.282, 20.472], [9.483, 9.019, 19.241], [0.788, 8.881, 23.092], [9.544, 3.302, 24.898], [4.291, 8.88, 23.089], [6.152, 7.443, 20.986], [7.881, 4.935, 19.39], [4.296, 6.158, 22.89], [2.475, 7.602, 21.15], [9.579, 7.583, 20.724], [7.786, 8.879, 23.091], [9.536, 9.993, 23.375], [7.79, 6.16, 22.89], [9.537, 0.858, 24.848], [2.528, 5.015, 21.199], [0.728, 6.24, 20.776], [6.039, 9.996, 23.378], [7.796, 3.63, 23.082], [2.541, 3.3, 24.892], [0.692, 1.148, 20.735], [6.008, 10.368, 21.208], [6.026, 3.834, 19.512], [9.592, 5.085, 21.292], [0.792, 6.161, 22.889], [6.044, 4.746, 23.367], [6.04, 0.861, 24.855], [0.788, 7.403, 24.478], [0.817, 10.029, 19.487], [4.29, 7.404, 24.478], [4.099, 8.071, 19.355], [9.536, 8.548, 24.903], [4.308, 5.235, 19.116], [9.736, 3.6, 18.875], [1.161, 7.536, 19.117], [7.856, 6.417, 20.827], [0.79, 2.157, 24.472], [2.54, 6.104, 24.845], [4.294, 3.628, 23.08], [2.54, 0.858, 24.845], [0.788, 0.909, 22.889], [9.414, 8.781, 14.414], [7.746, 1.002, 20.793], [7.786, 7.404, 24.479], [10.415, 0.558, 15.873], [2.539, 3.636, 19.688], [2.54, 9.992, 23.373], [4.272, 5.309, 16.911], [4.442, 6.553, 20.792], [1.838, 2.268, 15.708], [7.88, 7.45, 18.866], [2.505, 2.172, 21.109], [10.456, 6.797, 12.798], [4.298, 0.909, 22.891], [2.54, 8.547, 24.901], [4.385, 1.099, 20.788], [4.33, 2.653, 19.461], [7.787, 0.91, 22.892], [0.792, 3.63, 23.078], [6.037, 8.551, 24.907], [2.544, 4.744, 23.367], [9.54, 6.106, 24.847], [6.042, 3.304, 24.893], [9.579, 6.976, 14.103], [5.3, 2.216, 16.993], [6.278, 5.154, 17.492], [5.953, 4.968, 21.19], [4.881, 8.575, 16.363], [2.501, 8.968, 17.668], [5.143, 6.3, 15.207], [10.512, 6.445, 15.427], [2.731, 6.371, 16.859], [7.762, 6.147, 17.721], [7.008, 1.024, 17.684], [8.072, 10.518, 18.933], [2.494, 8.872, 19.737], [3.659, 2.478, 16.285], [0.978, 2.416, 19.157], [7.342, 7.302, 16.282], [7.465, 2.529, 18.547], [4.056, 9.847, 17.393], [7.674, 0.861, 16.269], [6.327, 8.669, 13.876], [3.057, 3.646, 17.54], [1.479, 8.734, 15.388], [0.815, 3.482, 12.154], [5.976, 7.723, 15.348], [9.217, 5.475, 17.412], [9.461, 10.298, 21.216], [6.021, 4.749, 12.678], [0.779, 4.901, 19.219], [0.28, 9.734, 14.828]]}, "run_times": ["melt and quench of 2 cells with the learned potential PET-MAD, 64 runs (173 atoms): 3,516 to 6,441 s each on 4 vCPUs (AMD EPYC).", "r²SCAN relaxation, 128 runs (173 atoms): 107 to 1,546 s each on 16 vCPUs (AMD EPYC, Intel Xeon).", "HSE06 single point, 4 runs (173 atoms): 647 to 3,188 s each on 16 vCPUs (AMD EPYC, Intel Xeon)."]}